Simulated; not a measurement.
{"formula": "CsAgO", "space_group": "I4/mmm", "property": "point defect", "of": {"defect": "O vacancy"}, "method": {"name": "DD-RSH-CAM supercell at one k-point, with the atoms held where r²SCAN+rVV10 left them after a search in PBEsol, and corrected for its size", "program": "VASP 6.6.1, with our DFT code for the band gap and the permittivities, and pydefect 0.10.1 for the correction", "known_error": "Seven anion vacancies' levels were 0.2 eV from measured ones on average."}, "notes": ["Charges from +2 to 0 were calculated, in a supercell of 48 atoms whose images lie 11.8 Å apart. There, at one mean-value k-point, away from Γ, VASP relaxed five defect structures with PBEsol, and then, with r²SCAN+rVV10, the best at each charge that the defect held. A relaxation stops, often at its first step in the second functional, once it is predicted to gain under 4 meV more in the first or 8 meV in the second, and that gain is counted. One that runs out of steps may have up to 50 meV left. The size correction (after Kumagai and Oba) uses a static permittivity of 6.4 to 7.0 by axis.", "In our tests on nine oxides of Zn, Cd or main-group metals, DD-RSH-CAM's gap was always wider than the measured one, by 0.7 eV on average. So this gap may be too wide, and levels may lie nearer one edge or both than is given.", "The remaining notes are on the crystal's structure and ground state.", "A measured crystal that otherwise matches it is reported with a distortion to a lower symmetry, which the calculated one lacks.", "r²SCAN+rVV10 puts Cu's and Ag's filled d levels too high, so such a compound's gap is typically 0.8 to 1.5 eV too narrow, and can close."], "caution": "Some of these results are doubtful; see the notes after them.", "structure": {"cell": {"a": 10.131, "c": 6.129}, "sites": [["Cs", "8i", 0.3036, 0, 0], ["Ag", "8h", 0.3572, 0.3572, 0], ["O", "8j", 0.2144, 0.5, 0]], "relaxed_in": "r²SCAN+rVV10", "starting_structure": "a measured one from the Crystallography Open Database"}, "values": {"host_band_gap_eV": 4.31, "stable_charges": [1, 0], "further_charges_may_be_stable": true, "transition_levels": [{"charges": "+1/0", "above_valence_band_eV": 1.91, "below_conduction_band_eV": 2.4}]}, "ground_state": {"method": "r²SCAN+rVV10", "program": "our DFT code", "energy_above_hull_meV_per_atom": 0, "magnetic_order": "none"}, "notes_on_the_results": {"notes": ["VASP then ran DD-RSH-CAM on two of the defect's structures and on the perfect cell, with the atoms held. Those are the states that were stable in r²SCAN or might become so, and the hybrid hasn't tested any other charge. The valence-band top is the perfect cell's highest level, moved by r²SCAN's step from its k-point to the true top, and the gap of 4.3 eV is DD-RSH-CAM's by our DFT code. DD-RSH-CAM's share of exact exchange falls from 100% at short range to 27% at long range, which is the inverse of the crystal's electronic permittivity, and is half way between at 0.4 Å.", "As the Fermi level rises through the gap, the defect's charge goes from +1 to 0. (+1/0) lies 1.91 eV above the valence-band top and 2.40 eV below the conduction-band bottom. No negative state was found to be stable in the gap.", "Counting from the valence-band top, the study from r²SCAN+rVV10's energies, in HSE06's gap of 2.7 eV, has (+1/0) at 0.69 eV. That puts (+1/0) 2.06 eV below HSE06's conduction-band bottom.", "At a charge of +1, with one unpaired electron and 88% of the atoms' spin on two O and two Ag, its 2 nearest Ag (at first 2.05 Å away) move about 0.05 Å inwards. At a charge of 0, its 2 nearest Ag (at first 2.05 Å away) move about 0.05 Å inwards.", "No run was made at a negative charge, since the search stops where PBEsol shows no level of the defect's own for more electrons, so such a state isn't ruled out.", "The remaining notes are on the crystal's structure and ground state.", "The crystal's relaxation began in space group I4/m with 12 atoms in the primitive cell, and ended within 0.03 Å of the higher symmetry of space group I4/mmm.", "Learned potentials relaxed some other structures of this formula and put them higher, and DFT didn't calculate them, so one may still be lower."]}, "run_times": {"this_property": ["Our DFT code, r²SCAN DFPT permittivity and Born charges with their ground state (12 atoms, 45 k-points, further k-points of its own for the field's response): 19 s on 16 vCPUs (AMD EPYC).", "Our DFT code, RPA@r²SCAN dielectric matrix at one q-point with its ground state (12 atoms, 3 k-points, 1,312 empty bands, 150 eV screening cutoff): 53 s on 16 vCPUs (Intel Xeon).", "Our DFT code, DD-RSH-CAM single point (12 atoms, 45 k-points): 35 s on 16 vCPUs (AMD EPYC).", "Our DFT code, r²SCAN single point, 2 runs (12 atoms): 8 s (32 k-points) and 17 s (160 k-points) on 4 vCPUs (AMD EPYC).", "Our DFT code, r²SCAN single point with band energies, 2 runs (12 atoms, 32 k-points): 7 s (bands at 3 k-points) and 16 s (bands at 34 k-points) on 4 vCPUs (AMD EPYC).", "Our DFT code, HSE06 single point (12 atoms, 45 k-points): 41 s on 16 vCPUs (AMD EPYC).", "Our DFT code, r²SCAN single point with band energies (12 atoms, 81 k-points, bands at 4 k-points): 13 s on 4 vCPUs (AMD EPYC).", "Our DFT code, r²SCAN DFPT Γ-point phonons, permittivity and Born charges with their ground state (12 atoms, 45 k-points, further k-points of its own for the field's response): 34 s on 16 vCPUs (AMD EPYC).", "pydefect, finite-size charge corrections, 5 runs: 2 to 3 s each on 4 vCPUs, summing to 11 s.", "Its runs, timed or not, include those on the perfect crystal, and the semilocal search for the defect's structures."]}}